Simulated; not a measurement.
{"formula": "Tl2ScSbTe4", "space_group": "P2/m", "property": "electric field gradients and quadrupole couplings", "method": {"name": "r²SCAN+rVV10", "program": "dft", "known_error": "In our tests on 74 crystals, 83 quadrupole couplings of various elements lay typically 10% from the measured ones, and within 25% four times in five, though small ones can be far off."}, "notes": ["The gradients are for atoms at rest. Vzz is the tensor's principal value of largest size. A coupling is the size of eQVzz/h, for the isotope's tabulated quadrupole moment Q (Stone, IAEA, INDC(NDS)-0833, 2021). A site's number counts its element's sites in the structure's order.", "Spin–orbit coupling is left out, which can move the gradients at and beside Tl, Sb and Te. In our tests it moved some heavy elements' by next to nothing, and Bi's in Bi₂Se₃ by over half.", "We haven't compared a gradient at Tl1 and Tl2 with measurement, so the known error doesn't cover it.", "The remaining notes are on the crystal's structure and ground state.", "Without spin–orbit coupling, a narrow gap in r²SCAN+rVV10 of a compound of Sb, Te, Hg or Tl can be too wide as well as too narrow.", "With spin–orbit coupling a gap in r²SCAN+rVV10 is usually too narrow, so it needn't be nearer the real one than the gap without."], "structure": {"cell": {"a": 7.55, "b": 4.325, "c": 8.307, "beta": 107.36}, "sites": [["Tl", "1a", 0, 0, 0], ["Tl", "1e", 0.5, 0.5, 0], ["Sc", "1f", 0, 0.5, 0.5], ["Sb", "1g", 0.5, 0, 0.5], ["Te", "2m", 0.2272, 0, 0.7069], ["Te", "2n", 0.2516, 0.5, 0.2875]], "relaxed_in": "r²SCAN+rVV10", "starting_structure": "a calculated one from the Alexandria database"}, "values": {"sites": {"Tl1": {"Vzz_1e21_V_per_m2": -5.65, "asymmetry": 0.05}, "Tl2": {"Vzz_1e21_V_per_m2": -4.4, "asymmetry": 0.19}, "Sc": {"Vzz_1e21_V_per_m2": -0.37, "asymmetry": 0.28, "isotope": "45Sc", "quadrupole_coupling_size_MHz": 1.94, "highest_NQR_line_MHz": 0.413}, "Sb": {"Vzz_1e21_V_per_m2": 2.79, "asymmetry": 0.69, "Vzz_axis": "at 44° to its shortest bond (to Te)", "isotope": "121Sb", "quadrupole_coupling_size_MHz": 36.7, "highest_NQR_line_MHz": 10.2}, "Te1": {"Vzz_1e21_V_per_m2": 22.3, "asymmetry": 0.06}, "Te2": {"Vzz_1e21_V_per_m2": -22.3, "asymmetry": 0.07}}}, "ground_state": {"method": "r²SCAN+rVV10", "program": "dft", "energy_above_hull_meV_per_atom": 2, "magnetic_order": "none"}, "notes_on_the_results": {"notes": ["By Löwdin's projections, Sb's p orbital along the axis of Vzz holds 0.87 electrons, and the two across it 0.90 each on average. These counts move charge from anions to cations, so they compare only between sites with like neighbours, and to about 0.03 electron. In our tests an imbalance of under 0.2 electron followed the gradient poorly."]}, "run_times": {"this_property": ["r²SCAN+rVV10 single point with electric field gradients (8 atoms, 144 k-points): 26 s on 4 vCPUs (Intel Xeon).", "r²SCAN+rVV10 single point (8 atoms, 144 k-points): 40 s on 4 vCPUs (Intel Xeon).", "Together these used 4.4 vCPU-minutes."]}}